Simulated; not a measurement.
{"formula": "Tl2SeO3", "space_group": "C2/m", "property": "band gap", "method": {"name": "HSE06, without phonons or spin–orbit coupling, but for the values that name the coupling", "program": "dft", "known_error": "In our tests on 150 semiconductors to which it gave 1 to 4 eV, HSE06 missed the measured gap by 0.3 eV on average, and was up to about 1 eV too narrow in ionic ones."}, "notes": ["HSE06's band edges were sought on its k-mesh, at points where the ground state's bands lie at or near their edges, and where its own levels pointed to a narrower gap. So a place that symmetry doesn't fix is usually taken from those bands, and is only rough.", "The change that spin–orbit coupling makes to the gap is from HSE06 made self-consistent with it.", "In our tests on 16 gaps under 4 eV, HSE06 with the coupling was 0.2 eV narrower than measured on average, and it can be 1 eV narrower in an ionic crystal.", "Coordinates of k are in the reciprocal axes of the conventional cell."], "structure": {"cell": {"a": 12.02, "b": 5.84, "c": 7.246, "beta": 107.17}, "sites": [["Tl", "4i", 0.0236, 0, 0.2321], ["Tl", "4i", 0.3561, 0, 0.1821], ["Se", "4i", 0.294, 0, 0.6746], ["O", "4i", 0.1484, 0, 0.5704], ["O", "8j", 0.1855, 0.2749, 0.1675]], "relaxed_in": "r²SCAN+rVV10", "starting_structure": "a calculated one from the Alexandria database"}, "values": {"band_gap_eV": 3.07, "gap_type": "indirect", "valence_top_at": "Γ", "conduction_bottom_at": "near k = (0.98, 0.15, 0)", "least_direct_gap_eV": 3.62, "least_direct_gap_at": "near k = (0.53, 0.08, 0.05)", "band_gap_with_spin_orbit_eV": 2.93, "least_direct_gap_with_spin_orbit_eV": 3.47}, "ground_state": {"method": "r²SCAN+rVV10", "program": "dft", "energy_above_hull_meV_per_atom": 14, "band_gap_eV": 2.6, "band_gap_with_spin_orbit_eV": 2.46, "magnetic_order": "none"}, "notes_on_the_results": {"notes": ["The remaining notes are on the crystal's structure and ground state.", "The crystal's relaxation began in space group P-1 with 12 atoms in the primitive cell, and ended within 0.03 Å of the higher symmetry of space group C2/m.", "The crystal lies 14 meV per atom above another structure of this formula, one from OQMD in space group P2_1/c."]}, "run_times": {"this_property": ["HSE06 single point with band energies, 2 runs (12 atoms): 17 s (18 k-points, bands at 2 k-points) and 39 s (48 k-points, bands at 5 k-points) on 16 vCPUs (Intel Xeon).", "HSE06+SOC single point with band energies (12 atoms, 18 k-points, bands at 2 k-points): 80 s on 16 vCPUs (Intel Xeon).", "Together these used 36 vCPU-minutes."]}}